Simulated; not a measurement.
{"formula": "Ba2BiIrO6", "space_group": "Fm-3m", "property": "vacancy", "of": {"defect": "Ir vacancy", "charge": 0}, "method": {"name": "r²SCAN supercell, relaxed in a fixed cell", "program": "dft", "known_error": "In 25 pure metals the vacancy's energy was 0.3 eV from the measured one on average and up to 1.1 eV off; no alloy or metallic compound was checked, and of magnetic compounds only two oxides, whose O vacancies were 0.3 and 0.9 eV too high."}, "notes": ["The values leave out spin–orbit coupling.", "The remaining notes are on the crystal's structure and ground state.", "Without a U, r²SCAN can turn an insulating oxide or halide with moments into a metal.", "The magnetic orders were compared without spin–orbit coupling, which is strong on Ir, and can change which is lowest.", "r²SCAN can give a metal moments that are too large, or that the real one lacks, and can choose the wrong order."], "caution": "The crystal's structure or ground state is in some doubt; see the notes after the results.", "structure": {"cell": {"a": 8.498}, "sites": [["Ba", "8c", 0.25, 0.25, 0.25], ["Bi", "4a", 0, 0, 0], ["Ir", "4b", 0.5, 0.5, 0.5], ["O", "24e", 0.2683, 0, 0]], "relaxed_in": "r²SCAN", "starting_structure": "a calculated one from the Materials Project"}, "values": {"formation_energy_with_its_atom_put_in_its_element_eV": null, "element_as": null, "change_of_net_moment_muB": null}, "ground_state": {"method": "r²SCAN", "program": "dft", "energy_above_hull_meV_per_atom": 26, "magnetic_order": "ferromagnetic"}, "notes_on_the_results": {"notes": ["Its energy isn't settled. Of the 15 atoms over 6.0 Å away, it moves 6 by more than the 0.5 Å that is allowed. The largest such move is O's 0.86 Å, so the supercell may be too small for it, or the crystal unstable. The crystal itself has a lower form, into which the defect lets it relax. With the atom put back, the supercell of 60 atoms relaxes to 6 meV per atom under the crystal, or 0.36 eV in all. There O has moved furthest, by 0.35 Å, and to within 0.1 Å the space group is C2/m. In a metal, so small a gain may come from the sampling of k-points. It seems to shift the Fermi level of so small a supercell, which can make its energy far too high. In a supercell of 60 atoms that repeats every 10.4 Å, the calculation gave 3.38 eV for the vacancy, against fcc Ir (space group Fm-3m). The vacancy is set against the supercell relaxed without it, which lies 0.36 eV under the undistorted crystal. The cell's net moment changed by +2.89 μB. A lone vacancy's energy in this crystal may be very different, so nothing here counts as a value. A learned potential (PET-OMat) finds the crystal itself ready to distort, as DFT does, so DFT started from the undistorted crystal. Other minima weren't looked for, and one may be lower.", "The remaining notes are on the crystal's structure and ground state.", "Another structure of this formula, one from the Materials Project in space group P-1, lies 5 meV per atom below the crystal.", "The Ir ions lie on a symmetry axis and, by a rough count from the net moment, may have their d level partly filled. Uniform strains that split it led to no clearly lower state, but no run started from a Jahn–Teller distortion that alternates from ion to ion. So r²SCAN could have missed a gap that needs such a distortion, or an order of the orbitals or charges.", "Spin–orbit coupling takes the ground state's density of states at the Fermi level from 0.41 to 0.18 per eV per atom."]}, "run_times": {"this_property": ["The learned potential PET-OMat, relaxations of a supercell with a vacancy (59 atoms, 1 defect position): 49 s on 16 vCPUs (Intel Xeon).", "r²SCAN relaxation in a fixed cell, 2 runs (3×3×3 k-mesh, spin-polarised): 2.9 min (59 atoms, 12 steps) and 5.7 min (60 atoms, 11 steps) on 16 vCPUs (Intel Xeon).", "r²SCAN single point, 2 runs (10 atoms, spin-polarised): 32 s (162 k-points) and 1.9 min (1,080 k-points) on 4 vCPUs (Intel Xeon).", "r²SCAN single point, 2 runs (180 k-points, spin-polarised): 4.3 min (59 atoms) and 7.2 min (60 atoms) on 16 vCPUs (Intel Xeon).", "Together these used 5.8 vCPU-hours.", "Its runs, timed or not, include those on the perfect crystal, but not any shared ones behind its element's energy."]}}